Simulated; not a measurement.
{"formula": "K6O2S", "space_group": "C2/m", "property": "relaxed structure and formation energy", "method": {"name": "r²SCAN+rVV10", "program": "dft"}, "notes": ["A learned potential took the relaxation's first steps, and DFT finished it. No distortion of lower symmetry was looked for, except any that an order of spins or orbitals brings, so the crystal may be unstable against one.", "The hull is built from a list of measured and predicted phases of these elements, in the same method. Most of those were relaxed by a learned potential and then loosely by DFT, which in a few left the potential's cell as it was.", "A label such as K1 counts that element's sites, in the structure's order.", "The formation energy is relative to bcc K, O₂ molecules and orthorhombic S₈.", "Our list of phases has no other structure of this formula, so none was compared."], "caution": "Some of these results are doubtful; see the notes after them.", "structure": {"cell": {"a": 13.342, "b": 5.09, "c": 9.389, "beta": 119.94}, "sites": [["K", "4i", 0.0153, 0, 0.676], ["K", "4i", 0.2608, 0, 0.3954], ["K", "4i", 0.3418, 0, 0.8956], ["O", "4i", 0.1773, 0, 0.6031], ["S", "2a", 0, 0, 0]], "relaxed_in": "r²SCAN+rVV10", "before_relaxation": {"source": "a calculated one from the Alexandria database", "space_group": "C2/m", "cell": {"a": 13.602, "b": 5.195, "c": 9.564, "beta": 119.85}, "sites": [["K", "4i", 0.0178, 0, 0.6794], ["K", "4i", 0.2685, 0, 0.4032], ["K", "4i", 0.3448, 0, 0.8871], ["O", "4i", 0.1759, 0, 0.5989], ["S", "2a", 0, 0, 0]]}}, "values": {"formation_energy_eV_per_atom": -1.155, "energy_above_hull_meV_per_atom": 77, "cohesive_energy_eV_per_atom": 2.75, "band_gap_eV": 0.9, "gap_is_direct": true, "least_direct_gap_eV": 0.9, "density_g_per_cm3": 1.8, "volume_Å3_per_atom": 30.69, "magnetic_order": "none", "dimensions_of_bonding": 3, "is_polar": false, "nearest_neighbours_Å": {"K–O": 2.52, "K–S": 3.13}, "neighbours": {"K1": "2 O at 2.57 and 2.60 Å (106° apart), 1 K at 3.12 Å and 1 S at 3.15 Å [KO₂S, flat, with angles of 106, 118 and 136°]", "K2": "3 O (2 at 2.67 and 1 at 2.69 Å), 5 K (2 at 3.31, 1 at 3.40 and 2 at 3.48 Å) and 1 S at 3.60 Å", "K3": "1 O at 2.52 Å and 2 S at 3.13 Å [KOS₂, with angles of 109 and 115°]", "O": "6 K at 2.52 to 2.69 Å", "S": "8 K (4 at 3.13, 2 at 3.15 and 2 at 3.60 Å)"}, "lowest_mixture_of_other_formulas": [{"formula": "K2O", "space_group": "Fm-3m", "share_of_atoms": 0.667, "formation_energy_eV_per_atom": -1.214, "structure_is_from": "the Materials Project"}, {"formula": "K2S", "space_group": "Fm-3m", "share_of_atoms": 0.333, "formation_energy_eV_per_atom": -1.27, "structure_is_from": "the Materials Project"}], "energy_above_that_mixture_meV_per_atom": 77}, "notes_on_the_results": {"notes": ["The relaxed crystal is itself among the listed phases, one from Alexandria.", "No moments survive from a start with parallel spins.", "The band gap is direct, at Γ. The valence bands are as high at the zone-boundary point k = (1, 0, 0), to within 0.01 eV. Here k is in the reciprocal axes of the conventional cell.", "At its size, the gap in r²SCAN+rVV10 is typically 20 to 40% too narrow, by our tests, and can be under half the real one."], "on_the_method": {"known_error": "On compounds with a large volume per atom in our tests, it missed measured formation enthalpies by 0.06 eV per atom and volumes by 1.7% on average. Its competing phases and elements may have used any of our builds. Put on one zero, their energies agreed within 0.13 meV per atom in nine of ten, but about one magnetic run in fifty ended in another state."}}, "run_times": {"relaxation_and_ground_state": ["The learned potential PET-MAD, first guess at the structure, which DFT may not use (9 atoms): 12 s on 4 vCPUs (AMD EPYC).", "r²SCAN+rVV10 single point (9 atoms, 36 k-points, spin-polarised): 18 s on 4 vCPUs (Intel Xeon).", "r²SCAN+rVV10 single point (9 atoms, 160 k-points): 6 s on 16 vCPUs (Intel Xeon).", "r²SCAN+rVV10 relaxation (9 atoms, 72 k-points, 5 steps): 20 s on 16 vCPUs (Intel Xeon).", "r²SCAN+rVV10 single point with band energies (9 atoms, 100 k-points, bands at 156 k-points): 12 s on 16 vCPUs (Intel Xeon).", "r²SCAN+rVV10 single point with band energies (9 atoms, 100 k-points, bands at 20 k-points): 16 s on 4 vCPUs (Intel Xeon).", "Together these used 13 vCPU-minutes."]}}